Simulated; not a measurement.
{"property": "XPS core-level shifts at a defect", "host": "silicon", "formula": "Si", "space_group": "Fd-3m", "defect": "Se on a site of Si next to an interstitial N", "symbol": "Se_Si–N_i(+1)", "charge": 1, "series": ["Core-level shifts of N in silicon", "Core-level shifts of Se in silicon", "Core-level shifts of the host's atoms around a guest on a site of Si next to an interstitial N in silicon"], "method": "Every value is calculated by DFT, and not measured, in the plane-wave PAW program VASP 6.6.1. The cell has 216 sites, on a lattice from r²SCAN in our DFT code, with one mean-value k-point, a cutoff of 410 eV and the PAW files N, Se_GW and Si_GW. The start is the lowest state of this charge in an earlier search of many sites, shapes and spins, in r²SCAN and HSE06. Its relaxation is in the meta-GGA r²SCAN, as a closed shell. That state's bonds, charges and core levels are used to choose at most three atoms, within 5.5 Å of the defect. On that structure, r²SCAN, the screened hybrid HSE06 and the GGA PBEsol give each one's binding energy as the difference of two total energies (ΔSCF), without and with a whole core hole. Its electron leaves the cell, the valence electrons relax, and the atoms and the other core electrons are held. The hole has no spin, and there is no spin–orbit coupling. Such an energy holds a constant of the PAW file, so only its shift is given, from a reference in the same supercell. Our own code aligns each cell with the perfect one by its far atoms' core levels, and takes out the potential of a charged defect's images, as Kumagai and Oba's point charges (Phys. Rev. B 89, 195205) in the crystal's calculated static permittivity. The warm-ups start from neutral atoms' density, which in a charged cell draws a harmless warning from VASP's mixer (BRMIX).", "definitions": "A positive shift is to a higher binding energy. It's that between two peaks of one sample, with one Fermi level, in the limit of few defects. A defect that moves the Fermi level also moves all the peaks together, which isn't counted. A charged defect's own potential is counted, with no screening by free carriers or by a nearby defect of the other sign. The initial-state part is from the Kohn–Sham core level in the ground state, and the screening part is the rest, which is negative where the electrons screen the hole better than at the reference. The final state is the one that an SCF with a closed shell reached, and there are no satellites, widths or intensities. Few atoms lie beside a dilute defect, so a shift doesn't show that its peak could be seen. A small v is a vacancy.", "lab_check": "This method missed its lab check, whose mark was a mean miss of 25%. On 36 shifts of a host's atom with one or two known bonds changed, r²SCAN's mean miss was 0.63 eV, or 56% of the measured shifts' mean size (59% in HSE06 and 52% in PBEsol). Of the 34 that were measured at 0.3 eV or more, it gave 33 the right sign and 1 almost no shift, but it gave the smaller shift of Si–H in silicon the wrong sign. All are lines of O, C, Si, Ge or As, so no metal's line was checked, and none was measured at a lone defect in a bulk crystal. They are of the same bond at a surface, at an interface or in a film, where its strain, screening and charge differ. Our shift was too large in 13 of the 14 where our defect was charged (mostly O–H), and too small in 15 of the 22 where it was neutral. On 6 shifts between two forms of a guest, mostly in heavily doped or implanted samples, r²SCAN's mean miss was 2.55 eV (89%), with every sign right. Most of that miss is from two shifts in SiO₂ between forms of opposite charge, which it made about 2.5 times too large.", "known_error": "In our tests in r²SCAN, a cell about twice as large moved 35 shifts at 16 charged defects by a mean 0.02 eV (1.5% of their mean size) and at most 0.08, and 12 shifts at 6 neutral ones by a mean 0.04 eV (6%) and at most 0.15, at a deep defect in silicon. A cutoff of 600 eV with harder PAW files for the light elements moved 20 shifts by a mean 0.01 eV (0.7%). Like atoms' core levels in the perfect cells differ by up to 0.04 eV, and mostly by under 0.01, so a shift of under 0.1 eV means little. Searching 61 defects again, with three times the random moves, found a lower state at 7 of their 183 stable charges (4%).", "notes": ["With one k-point, atoms that should be alike beside a deep defect in silicon can differ in their places and shifts, and the most shifted of them is the one given. ", "In our tests on a few gas molecules, the frozen core of this PAW file for Si made Si 2p shifts about 10% larger than all-electron ΔSCF's in PySCF with bonds to F or Cl, and about 20% with bonds to O."], "lines": [{"line": "N 1s", "atom": "N1", "which": "the defect's own N", "neighbours_in_r²SCAN": "3 Si at 1.71 to 1.76 Å", "against": "the line of N_Si(-1) in the same crystal", "shift_eV": {"r²SCAN": -0.17, "HSE06": -0.22, "PBEsol": -0.13}, "agreement_between_methods": "The three methods agree on the sign. They span 0.09 eV, or 52% of their mean size.", "parts_in_r²SCAN_eV": {"initial_state": -0.48, "screening": 0.31}, "alignment_and_images_included_in_r²SCAN_eV": 0.46, "reference_sites_in_r²SCAN": [{"neighbours": "3 Si at 1.83 Å"}]}, {"line": "Se 3d", "atom": "Se2", "which": "the defect's own Se", "neighbours_in_r²SCAN": "4 Si at 2.41 to 3.08 Å", "against": "the line of Se_Si(0) in the same crystal", "note": "With the hole in the reference the far atoms feel only part of the charge that they do of a hole in the perfect crystal (64% in r²SCAN, 73% in HSE06 and 61% in PBEsol). So some charge may have fallen towards that hole, or another final state may lie close by, and this shift is less sure.", "shift_eV": {"r²SCAN": 0.44, "HSE06": 0.48, "PBEsol": 0.38}, "agreement_between_methods": "The three methods agree on the sign. They span 0.10 eV, or 23% of their mean size.", "parts_in_r²SCAN_eV": {"initial_state": 0.19, "screening": 0.25}, "alignment_and_images_included_in_r²SCAN_eV": 0.2, "reference_sites_in_r²SCAN": [{"neighbours": "4 Si at 2.51 to 2.56 Å"}]}, {"line": "Si 2p", "atom": "Si7", "which": "the Si whose bonds the defect changes most, or one of several such, which is on or near a site of its own, 2.4 Å from the nearest part of the defect", "neighbours_in_r²SCAN": "3 Si at 2.34 to 2.37 Å and 1 Se at 2.45 Å", "against": "the line of Si in the perfect crystal", "shift_eV": {"r²SCAN": 1.08, "HSE06": 1.15, "PBEsol": 0.96}, "agreement_between_methods": "The three methods agree on the sign. They span 0.19 eV, or 18% of their mean size.", "parts_in_r²SCAN_eV": {"initial_state": 1.12, "screening": -0.04}, "alignment_and_images_included_in_r²SCAN_eV": 0.22, "reference_sites_in_r²SCAN": [{"neighbours": "4 Si at 2.36 Å"}]}], "structure_in_r²SCAN": {"shape": "One N lies between the sites, with 3 Si at 1.71 to 1.76 Å. One Se lies on a 4-fold site of Si, with 4 Si at 2.41 to 3.08 Å. Those two atoms are 4.50 Å apart. Of the host's other atoms, these have drawn apart: Si–Si from 2.36 to 3.15 Å.", "largest_force_eV_per_Å": 0.02, "triplet_above_the_closed_shell_at_this_structure_and_k_point_eV": 1.05, "nearest_and_most_shifted_atoms": {"columns": "atom, x, y and z (Å from the defect's middle), and initial-state shift (eV; N 1s, Se 3d and Si 2p) from its own site in the perfect crystal, or for one of the defect's own atoms from its reference", "rows": ["N1 1.540 -1.541 -0.571 -0.48", "Se2 -1.540 1.541 0.571 +0.19", "Si3 2.694 -2.692 -1.100 +0.23", "Si4 1.037 -1.039 1.012 +0.10", "Si5 0.331 -0.329 -1.002 +0.52", "Si6 -2.939 2.941 -0.798 +0.98", "Si7 -0.092 2.901 1.999 +1.12", "Si8 -2.898 0.090 2.002 +1.10", "Si9 1.288 -4.105 -2.290 -0.06", "Si10 4.107 -1.286 -2.289 -0.07", "Si11 2.672 0.177 2.078 +0.07", "Si12 -0.177 -2.673 2.080 +0.06", "Si13 -1.427 -1.330 -2.182 +0.17", "Si14 1.329 1.433 -2.182 +0.17", "Si15 3.922 -3.921 0.525 +0.18", "Si16 2.681 0.087 -3.573 +0.15", "Si17 -4.173 1.444 -2.143 +0.37", "Si18 -1.439 4.175 -2.144 +0.37", "Si19 -4.173 -1.256 0.542 +0.39", "Si20 1.258 4.176 0.541 +0.39"]}, "references": {"N_Si(-1)": "One N lies 0.76 Å from a 4-fold site of Si, with 3 Si at 1.83 Å.", "Se_Si(0)": "One Se lies on a 4-fold site of Si, with 4 Si at 2.51 to 2.56 Å."}, "primitive_cell_Å": ["0.0000 2.7221 -2.7221", "-2.7221 -2.7221 0.0000", "0.0000 2.7221 2.7221"], "supercell_matrix": [[-3, -6, -3], [-3, 0, 3], [-3, 0, -3]], "nearest_image_Å": 16.3}, "run_times": ["r²SCAN relaxation in VASP, with core levels and a triplet's single point, 3 runs (216 to 217 atoms): 861 to 1,553 s each on 16 vCPUs (AMD EPYC).", "r²SCAN relaxation of the perfect cell in VASP, with core levels and Bader charges (216 atoms): 645 s on 16 vCPUs (AMD EPYC).", "r²SCAN single point in VASP, and its Bader charges in critic2 (216 atoms): 600 s on 16 vCPUs (AMD EPYC).", "r²SCAN single points without a core hole and with each, in VASP, from a semilocal warm-up, 4 runs (216 to 217 atoms): 972 to 2,720 s each on 16 vCPUs (AMD EPYC).", "HSE06 single point without a core hole, in VASP, from a semilocal warm-up, 4 runs (216 to 217 atoms): 1,367 to 1,774 s each on 16 vCPUs (AMD EPYC, Intel Xeon).", "HSE06 single point with a core hole, in VASP, from a semilocal warm-up, 6 runs (216 to 217 atoms): 1,426 to 2,417 s each on 16 vCPUs (AMD EPYC, Intel Xeon).", "PBEsol single points without a core hole and with each, in VASP, from a semilocal warm-up, 4 runs (216 to 217 atoms): 415 to 975 s each on 16 vCPUs (AMD EPYC, Intel Xeon).", "PBEsol single point without a core hole, in VASP, from a semilocal warm-up (216 atoms): 205 s on 16 vCPUs (AMD EPYC)."]}